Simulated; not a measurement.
{"formula": "Fe3Ga", "space_group": "Fm-3m", "property": "vacancy", "of": {"defect": "Fe vacancy", "site": ["Fe", "8c", 0.25, 0.25, 0.25], "charge": 0}, "method": {"name": "r²SCAN supercell, relaxed in a fixed cell", "program": "dft", "known_error": "In 25 pure metals the vacancy's energy was 0.3 eV from the measured one on average and up to 1.1 eV off; no alloy or metallic compound was checked, and of magnetic compounds only two oxides, whose O vacancies were 0.3 and 0.9 eV too high."}, "notes": ["It is in a ferromagnetic supercell of 64 atoms that repeats every 10.0 Å.", "In the compound the chemical potential of Fe is at most its element's, and wherever it is lower, the vacancy costs less by as much.", "An element's sites are numbered in the order in which the structure lists them.", "The remaining notes are on the crystal's structure and ground state.", "A real form can lie above another if it is made at high pressure or temperature. DFT can also misrank two forms, as r²SCAN puts rutile above anatase, and hcp Co above bcc.", "r²SCAN puts the magnetic metals Cr, Fe and Co too low in energy beside many of their compounds, so one that has been made can seem unstable, most of all where that element is among its competing phases.", "r²SCAN can give a metal moments that are too large, or that the real one lacks, and can choose the wrong order."], "caution": "Some of these results are doubtful; see the notes after them.", "values": {"formation_energy_with_its_atom_put_in_its_element_eV": 0.3, "the_same_with_no_atom_moved_eV": 0.93, "element_as": "ferromagnetic bcc Fe (space group Im-3m)", "change_of_net_moment_muB": -2.4}, "structure": {"cell": {"a": 5.794}, "sites": [["Fe", "4a", 0, 0, 0], ["Fe", "8c", 0.25, 0.25, 0.25], ["Ga", "4b", 0.5, 0.5, 0.5]], "relaxed_in": "r²SCAN", "starting_structure": "a calculated one from the Materials Project"}, "ground_state": {"method": "r²SCAN", "program": "dft", "energy_above_hull_meV_per_atom": 65, "magnetic_order": "ferromagnetic"}, "notes_on_the_results": {"notes": ["Another defect let the crystal relax to a form that is 8 meV per atom lower, so the crystal may be unstable, though in a metal so small a gain may come from the sampling of k-points.", "Of the sites that DFT relaxed, the cheapest is Fe2.", "Relaxing moves the nearest atoms: 10 Fe by 0.06 Å outwards on average; 4 Ga by 0.38 Å inwards. The distances that shorten by 0.4 Å or more, to under 3.6 Å, are 6 Ga–Ga from 4.10 to 3.48 Å.", "A learned potential (PET-OMat) gave DFT its first guesses, and found no other low minimum by pushing the atoms around this vacancy. From the undistorted crystal, DFT reached the same energy. Also relaxed: Fe1, 0.41 eV higher (its largest move is Fe's 0.17 Å). That comparison is only on the relaxation's coarser k-points.", "The remaining notes are on the crystal's structure and ground state.", "The crystal lies 65 meV per atom above another structure of this formula, a measured one (COD 1525358) in space group Pm-3m."]}, "run_times": {"this_property": ["The learned potential PET-OMat, relaxations of a supercell with a vacancy (63 atoms, 2 defect positions): 37 s on 16 vCPUs (Intel Xeon).", "r²SCAN relaxation in a fixed cell, 4 runs (3×3×3 k-mesh, spin-polarised): from 34 s (63 atoms, 5 steps) to 1.7 min (64 atoms, 4 steps) on 16 vCPUs, summing to 3.7 min.", "r²SCAN single point, 2 runs (4 atoms, spin-polarised): 3 s (432 k-points) and 7 s (3,456 k-points) on 4 vCPUs (AMD EPYC).", "r²SCAN single point, 3 runs (63 atoms, spin-polarised): from 27 s (3×3×3 k-mesh) to 2.5 min (6×6×6 k-mesh) on 16 vCPUs, summing to 3.5 min.", "Together these used 2.1 vCPU-hours.", "Its runs, timed or not, include those on the perfect crystal, but not any shared ones behind its element's energy."]}}